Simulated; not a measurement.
{"material": "amorphous Al₂Ti₂O₇ on SiGe₃", "family": "amorphous insulators on silicon, germanium and other cubic channels", "design": {"channel": "SiGe3", "host": "Al", "guest": "Ti", "share": 0.5, "nitrogen": 0}, "what": "one cell of amorphous Al₂Ti₂O₇", "formula": "Al20Ti20O70", "method": "Quenched from the melt with the learned potential PET-MAD, which also gave the vibrations, and relaxed with its cell in r²SCAN (our DFT code). The gap with vibrations is from one snapshot, so its difference from the gap at rest is noisy. A gap is at Γ. It passes over one filled level for every 20 anions, and up to as many empty ones that are spread over fewer than ten atoms. The optical permittivity is from r²SCAN in VASP.", "check_against_measurements": {"summary": "This method failed its check, against internal photoemission from one group on 12 channels and photoemission from seven groups on silicon. Between channels, a change in the insulator's conduction edge over the channel's valence edge was 0.68 eV off (root mean square), where 0.5 was allowed and predicting no change gives 0.70. A change of insulator was 0.69 eV off for electrons, against 0.64, and 0.87 for holes, against 0.92. Without silica, both were about twice as far off as predicting no change. Against internal photoemission, the conduction edges of insulators other than silica lay 0.5 eV too low on silicon, on average, and 0.5 eV too high on germanium. Barriers for holes were 0.7 eV too high on average, and Al₂O₃'s and HfO₂'s on silicon 0.9 to 2.3 eV too high. Nine of the alloy channels weren't compared, SiGe among them. The channel's gap, which the barrier for electrons subtracts, is unchecked, as are the density, the permittivity and the bonds.", "properties": {}}, "caveats": ["By our own rule, a cell is partly crystallised if its cations' strongest Bragg peak is over half a perfect crystal's. Glassy ones have 0.15 to 0.4 of it, and some lie between.", "The hybrid's gaps of these glasses can miss those of real films by about 2 eV either way. Silica's is 9.9 eV against a measured 8.9 (Afanas'ev and Stesmans, 2000)."], "quench_ps": 13.8, "partly_crystallised": false, "density_g_cm3": 3.181, "optical_permittivity_zz": 3.76, "gap_ev": {"r2scan": 3.248, "hse06": 4.523, "dielectric_dependent_pbe0": 5.457, "dielectric_dependent_pbe0_with_vibrations": 5.727}, "cations": {"Al": {"anions_around": 4.55, "median_bond_angstrom": 1.8}, "Ti": {"anions_around": 5.2, "median_bond_angstrom": 1.92}}, "largest_force_left_ev_angstrom": 0.026, "structure_from_learned_potential": {"lattice_angstrom": [[11.11, 0.0, 0.0], [0.0, 11.11, 0.0], [0.0, 0.0, 11.11]], "sites_fractional": [["O", 0.4072, 0.7525, 0.2342], ["Al", 0.1767, 0.3619, 0.4348], ["O", 0.8231, 0.0967, 0.0915], ["O", 0.5813, 0.1277, 0.009], ["Al", 0.7366, 0.7182, 0.7237], ["O", 0.3055, 0.8956, 0.7774], ["Al", 0.388, 0.5622, 0.6734], ["O", 0.6522, 0.7103, 0.5898], ["O", 0.6335, 0.9138, 0.0291], ["Ti", 0.0808, 0.9786, 0.2652], ["O", 0.0589, 0.4287, 0.6596], ["Ti", 0.1709, 0.9528, 0.8544], ["O", 0.4855, 0.1238, 0.4678], ["Ti", 0.7341, 0.0471, 0.9667], ["O", 0.4987, 0.9931, 0.2401], ["O", 0.002, 0.65, 0.0876], ["O", 0.416, 0.4379, 0.0341], ["Ti", 0.9025, 0.9433, 0.728], ["Al", 0.5208, 0.1372, 0.3124], ["O", 0.8269, 0.7606, 0.3992], ["O", 0.0911, 0.0034, 0.4264], ["Al", 0.1379, 0.2669, 0.1764], ["Al", 0.5008, 0.749, 0.5324], ["O", 0.2472, 0.3615, 0.8518], ["Ti", 0.4793, 0.8553, 0.7945], ["O", 0.6799, 0.179, 0.3222], ["O", 0.9468, 0.5902, 0.5501], ["O", 0.3088, 0.2774, 0.51], ["Al", 0.7283, 0.8352, 0.4987], ["Ti", 0.4275, 0.6142, 0.9914], ["O", 0.4506, 0.5883, 0.5009], ["O", 0.8318, 0.8231, 0.6463], ["Ti", 0.8745, 0.7369, 0.1969], ["O", 0.5824, 0.806, 0.402], ["O", 0.3475, 0.8071, 0.4452], ["Ti", 0.9626, 0.1236, 0.4888], ["O", 0.1594, 0.1093, 0.8858], ["Ti", 0.1146, 0.5911, 0.5771], ["O", 0.8525, 0.2546, 0.4985], ["Ti", 0.3058, 0.6238, 0.3382], ["O", 0.7821, 0.4654, 0.464], ["Al", 0.7517, 0.3336, 0.8429], ["Ti", 0.4354, 0.3844, 0.8695], ["O", 0.4069, 0.2125, 0.8733], ["O", 0.2284, 0.5644, 0.708], ["O", 0.3612, 0.9696, 0.0429], ["O", 0.8379, 0.3255, 0.2663], ["Ti", 0.1228, 0.5563, 0.0804], ["Ti", 0.2848, 0.829, 0.0675], ["O", 0.2315, 0.3285, 0.2878], ["O", 0.0245, 0.4127, 0.4107], ["O", 0.5419, 0.9967, 0.8224], ["O", 0.5449, 0.1742, 0.6739], ["Al", 0.8426, 0.6087, 0.428], ["O", 0.5917, 0.3427, 0.8554], ["O", 0.8171, 0.3774, 0.7053], ["O", 0.8079, 0.695, 0.0243], ["O", 0.1846, 0.6035, 0.2463], ["O", 0.7181, 0.792, 0.1964], ["O", 0.1512, 0.8586, 0.9876], ["O", 0.9706, 0.8647, 0.2118], ["O", 0.7023, 0.986, 0.5351], ["O", 0.2199, 0.5255, 0.4663], ["Al", 0.2585, 0.2209, 0.9249], ["O", 0.4003, 0.4949, 0.2845], ["O", 0.4068, 0.7218, 0.6694], ["Al", 0.6656, 0.7611, 0.9984], ["Ti", 0.2406, 0.1112, 0.4708], ["Al", 0.9539, 0.4348, 0.2732], ["O", 0.2574, 0.2656, 0.0762], ["O", 0.2191, 0.8791, 0.2224], ["O", 0.6284, 0.5798, 0.3157], ["O", 0.064, 0.1305, 0.1967], ["O", 0.7339, 0.1726, 0.8503], ["O", 0.5654, 0.6584, 0.0741], ["Al", 0.1441, 0.4582, 0.7915], ["Ti", 0.4668, 0.2807, 0.5667], ["Al", 0.5224, 0.4952, 0.3933], ["Ti", 0.9063, 0.4076, 0.5787], ["O", 0.8962, 0.5823, 0.2777], ["O", 0.1554, 0.7496, 0.5775], ["O", 0.4398, 0.5555, 0.8357], ["O", 0.2667, 0.6395, 0.0396], ["O", 0.3, 0.0523, 0.337], ["O", 0.064, 0.519, 0.9148], ["O", 0.8399, 0.6231, 0.7946], ["O", 0.471, 0.2561, 0.2305], ["O", 0.1017, 0.2177, 0.484], ["Al", 0.3647, 0.9039, 0.3059], ["Al", 0.7343, 0.3196, 0.4045], ["Al", 0.5648, 0.0394, 0.5799], ["Ti", 0.823, 0.1579, 0.2401], ["O", 0.9403, 0.0744, 0.6381], ["O", 0.8928, 0.0609, 0.346], ["O", 0.0527, 0.8952, 0.763], ["O", 0.6308, 0.7599, 0.8364], ["O", 0.4334, 0.4044, 0.6742], ["O", 0.575, 0.3573, 0.4549], ["Al", 0.5585, 0.1643, 0.8443], ["Al", 0.5101, 0.0054, 0.0793], ["O", 0.4144, 0.7756, 0.9407], ["O", 0.4857, 0.9038, 0.6151], ["Al", 0.3655, 0.3529, 0.18], ["Ti", 0.5844, 0.7225, 0.2554], ["Ti", 0.2859, 0.8471, 0.6065], ["Ti", 0.8925, 0.5729, 0.9353], ["O", 0.8266, 0.9475, 0.8716], ["O", 0.0522, 0.4047, 0.149], ["O", 0.2601, 0.0099, 0.5914], ["O", 0.8201, 0.43, 0.9493]]}, "structure_after_r2scan": {"lattice_angstrom": [[11.265, -0.31, 0.023], [-0.31, 10.964, -0.16], [0.023, -0.16, 11.071]], "sites_fractional": [["O", 0.4172, 0.7356, 0.2382], ["Al", 0.1724, 0.3598, 0.4329], ["O", 0.8257, 0.1139, 0.083], ["O", 0.5793, 0.1343, 0.0101], ["Al", 0.7369, 0.7254, 0.7285], ["O", 0.3094, 0.8921, 0.7795], ["Al", 0.3911, 0.5592, 0.6729], ["O", 0.6475, 0.7193, 0.5977], ["O", 0.6334, 0.9222, 0.0363], ["Ti", 0.1066, 0.9706, 0.2654], ["O", 0.0565, 0.4275, 0.6602], ["Ti", 0.1711, 0.9495, 0.8463], ["O", 0.4819, 0.1187, 0.4662], ["Ti", 0.7298, 0.0568, 0.9627], ["O", 0.4878, 0.9893, 0.2378], ["O", 0.0045, 0.6431, 0.0894], ["O", 0.4164, 0.4409, 0.0353], ["Ti", 0.9067, 0.952, 0.732], ["Al", 0.5118, 0.1376, 0.3111], ["O", 0.8265, 0.7624, 0.4042], ["O", 0.0743, 0.0048, 0.4266], ["Al", 0.1347, 0.2616, 0.1723], ["Al", 0.5023, 0.7482, 0.5336], ["O", 0.2473, 0.3604, 0.8486], ["Ti", 0.4854, 0.847, 0.7996], ["O", 0.667, 0.1822, 0.3239], ["O", 0.9576, 0.5951, 0.5539], ["O", 0.3063, 0.2695, 0.507], ["Al", 0.7288, 0.8385, 0.5023], ["Ti", 0.4291, 0.6136, 0.9977], ["O", 0.454, 0.583, 0.5051], ["O", 0.8311, 0.8315, 0.6458], ["Ti", 0.8798, 0.7342, 0.1973], ["O", 0.5868, 0.8039, 0.4041], ["O", 0.3501, 0.796, 0.4426], ["Ti", 0.9504, 0.1275, 0.4864], ["O", 0.1545, 0.1067, 0.8805], ["Ti", 0.1227, 0.5878, 0.5793], ["O", 0.8447, 0.2594, 0.5013], ["Ti", 0.3109, 0.618, 0.3357], ["O", 0.7839, 0.4723, 0.4692], ["Al", 0.7479, 0.3427, 0.8445], ["Ti", 0.4371, 0.3862, 0.8654], ["O", 0.404, 0.2119, 0.8714], ["O", 0.2347, 0.5596, 0.7078], ["O", 0.3564, 0.9767, 0.0342], ["O", 0.8313, 0.3298, 0.2692], ["Ti", 0.1221, 0.5506, 0.0767], ["Ti", 0.2796, 0.8288, 0.0505], ["O", 0.2268, 0.3216, 0.2878], ["O", 0.0257, 0.4133, 0.4089], ["O", 0.5454, 0.9971, 0.8245], ["O", 0.5424, 0.1758, 0.6733], ["Al", 0.8562, 0.6145, 0.4338], ["O", 0.5907, 0.349, 0.8574], ["O", 0.8136, 0.3874, 0.7084], ["O", 0.8192, 0.7065, 0.0239], ["O", 0.1908, 0.5901, 0.2415], ["O", 0.7259, 0.7929, 0.1946], ["O", 0.1451, 0.8541, 0.9773], ["O", 0.9835, 0.86, 0.2176], ["O", 0.7027, 0.9921, 0.5348], ["O", 0.2255, 0.5218, 0.4675], ["Al", 0.2569, 0.2209, 0.921], ["O", 0.4005, 0.4855, 0.2869], ["O", 0.4129, 0.7211, 0.6739], ["Al", 0.6773, 0.7705, 0.0084], ["Ti", 0.2224, 0.1044, 0.4749], ["Al", 0.9566, 0.435, 0.2727], ["O", 0.2532, 0.2696, 0.0721], ["O", 0.2304, 0.856, 0.2122], ["O", 0.6277, 0.574, 0.3117], ["O", 0.0841, 0.1111, 0.1927], ["O", 0.7284, 0.1805, 0.8474], ["O", 0.571, 0.6618, 0.0721], ["Al", 0.146, 0.4541, 0.7909], ["Ti", 0.4622, 0.2745, 0.5657], ["Al", 0.5211, 0.4912, 0.3937], ["Ti", 0.9038, 0.413, 0.5819], ["O", 0.9042, 0.5838, 0.2823], ["O", 0.1682, 0.748, 0.584], ["O", 0.4418, 0.5588, 0.8389], ["O", 0.265, 0.6392, 0.0316], ["O", 0.2812, 0.0285, 0.3433], ["O", 0.0631, 0.517, 0.9105], ["O", 0.8395, 0.6331, 0.7945], ["O", 0.4586, 0.2482, 0.2273], ["O", 0.0946, 0.2197, 0.4879], ["Al", 0.3662, 0.889, 0.304], ["Al", 0.7303, 0.3242, 0.4084], ["Al", 0.5666, 0.0423, 0.5757], ["Ti", 0.805, 0.1621, 0.2373], ["O", 0.938, 0.0834, 0.6401], ["O", 0.8815, 0.0755, 0.3385], ["O", 0.0503, 0.8924, 0.7557], ["O", 0.6355, 0.7645, 0.8447], ["O", 0.4336, 0.4016, 0.6769], ["O", 0.5723, 0.3571, 0.4573], ["Al", 0.5551, 0.1671, 0.8454], ["Al", 0.5054, 0.0071, 0.0755], ["O", 0.4203, 0.7794, 0.9445], ["O", 0.4809, 0.9075, 0.6111], ["Al", 0.3619, 0.3496, 0.1806], ["Ti", 0.5915, 0.7179, 0.2563], ["Ti", 0.2979, 0.8534, 0.6095], ["Ti", 0.8975, 0.5824, 0.9318], ["O", 0.8245, 0.9551, 0.8728], ["O", 0.049, 0.3945, 0.1468], ["O", 0.2529, 0.0116, 0.5975], ["O", 0.8188, 0.4405, 0.9538]]}, "run_times": ["r²SCAN and HSE06 on the channel's crystal in our DFT code (8 atoms): 227 s on 16 vCPUs (AMD EPYC).", "melt, quench and vibrations of the glass with PET-MAD, 6 runs (110 atoms): 818 to 1,363 s each on 4 vCPUs (Intel Xeon).", "r²SCAN relaxation of the glass in our DFT code, 6 runs (110 atoms): 114 to 442 s each on 16 vCPUs (AMD EPYC, Intel Xeon).", "levels of the glass in our DFT code, once with HSE06 and twice with dielectric-dependent PBE0, 6 runs (110 atoms): 258 to 387 s each on 16 vCPUs (AMD EPYC, Intel Xeon).", "melt and quench of the insulator on the channel with PET-MAD, 10 runs (236 atoms): 584 to 3,032 s each on 16 vCPUs (AMD EPYC, Intel Xeon).", "r²SCAN relaxation of the stack in our DFT code, 10 runs (236 atoms): 158 to 423 s each on 16 vCPUs (AMD EPYC, Intel Xeon)."]}